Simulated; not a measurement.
{"material": "amorphous SiO₂/largely crystalline HfO₂ with an oxide layer of 75% Ta and 25% Ca", "family": "dipole layers between amorphous silica and largely crystalline hafnia", "design": {"dopant": "Ca", "codopant": "Ta", "share": 75}, "added_cations_1e14_per_cm2": {"Ca": 1.81, "Ta": 5.44}, "method": "Learned potentials made this structure. NEP89 quenched the two films, and PET-MAD relaxed them, and then, with every mass set to 25 u, melted the middle of the stack at 5000 K, held it at 3200 K for 4.5 ps, cooled it to 1400 K in 9 ps and then to 100 K, and relaxed it. r²SCAN at 500 eV (PAW, Γ point, dipole correction) then relaxed it for up to 12 steps, towards 0.12 eV/Å. Atoms tagged 0 stayed where the potentials put them, and those tagged 2 moved as one body. The undoped stacks' and crystalline oxides' values were calculated beforehand in the DFT code, with the same PAW files. A threshold shift is the vacuum step of a blank, which is the same stack with a layer of HfO₂, less this stack's.", "check_against_measurements": "This method missed its check: for six elements, differences between mean shifts were 0.32 V off, where 0.25 was allowed and predicting no change gives 0.44. That supports a large change's direction, and not its size. The other quantities are unchecked. No measured shift was compared for Ca.", "limits": "There is no silicon channel, gate metal or fixed charge, and the layer was put at the interface by hand. The potentials have no explicit long-range electrostatics. PET-MAD's energies favour large dipoles more than r²SCAN's do, so it probably exaggerates differences between layers. The slab's free faces can set its gap. The melt's height is fixed by an assumed volume for each oxide, which the added thickness mostly repeats.", "note": "This is one small glass. Its step scatters from glass to glass by 0.6 to 1.2 V, depending on the layer, so only the mean of many is a prediction. A state's shares are as the DFT code divides it among the atoms, and another division would give other shares.", "zero_of_the_shifts": "The blank only adds HfO₂ to HfO₂, which should shift nothing, yet its vacuum step lies 0.26 ± 0.05 V from that of the stack with no layer, for an unknown cause. So the zero of these shifts is unsure by about that much, and those from the blank were mostly more negative than the measured ones.", "threshold_shift_of_all_cells_V": {"mean": -0.268, "standard_error": 0.07, "cells": 128, "mean_from_the_stack_with_no_layer": -0.003}, "r2SCAN": {"vacuum_step_hafnia_less_silica_eV": -2.684, "slab_gap_eV": 3.283, "highest_filled_state_shares": {"O": 0.95, "Si": 0.04, "Hf": 0.0, "Ta": 0.01, "Ca": 0.0}, "lowest_empty_state_shares": {"O": 0.34, "Si": 0.0, "Hf": 0.14, "Ta": 0.51, "Ca": 0.0}, "threshold_shift_V": 1.394, "largest_force_left_eV_per_angstrom": 0.075, "dopants": {"Ca": {"effective_coordination_number": 4.96, "oxygen_bond_angstrom": 2.383, "share_of_its_oxygens_on_Si": 0.0, "share_of_its_oxygens_on_Hf": 0.64}, "Ta": {"effective_coordination_number": 5.22, "oxygen_bond_angstrom": 1.952, "share_of_its_oxygens_on_Si": 0.04, "share_of_its_oxygens_on_Hf": 0.57}}, "Si_O_Si_bridges": 48, "oxygens_on_one_Si": 1, "O_O_bonds": 0}, "structure_from_the_learned_potentials": {"cell_angstrom": [10.5, 10.5, 29.0], "elements": "O O O Si O Si Si Si Si O O O Si O O Si O O Si O Si O O Si O Si O Si O Si O O O O O Si O O Si O Si O O O O O O Si O O O O O O O Si O Si Si Si Si O Si O O O O O Si O O O O Hf O Hf Hf O O O O O O O O O Hf Hf O O O Hf O Hf O O O O Hf O Hf O O O Hf O Hf Hf O O O O Hf Hf Hf O Hf Hf O Hf O O O Hf Hf Hf O O O Hf O Hf O O O O O O O O Hf O O O O O O Ta Ta O O O O Ta O O O O O Ta O O Ca O Ta Ca Ta O O", "tags": "1010011110010111110000110000100011111101010100100001000111101011010101002212212212222111212111222221221121112122122111121111221212211121211112221111111111111111111111111", "positions_angstrom": [[0.558, 4.121, 9.961], [8.64, 5.703, 7.313], [2.179, 9.784, 8.941], [5.654, 4.928, 6.503], [6.681, 10.021, 8.612], [5.975, 0.968, 8.929], [0.529, 4.181, 11.58], [2.52, 6.297, 11.128], [1.614, 4.807, 8.987], [6.353, 4.644, 7.949], [8.553, 8.902, 7.194], [7.433, 2.066, 13.482], [1.719, 0.686, 8.294], [8.311, 0.959, 11.593], [7.872, 6.23, 11.611], [9.28, 10.28, 11.155], [4.578, 0.614, 9.722], [0.313, 0.161, 11.545], [2.967, 1.622, 5.724], [2.766, 3.223, 5.414], [8.082, 9.222, 8.692], [2.188, 3.916, 7.782], [7.843, 7.855, 9.544], [1.356, 1.373, 11.202], [8.873, 7.211, 5.166], [7.969, 4.474, 8.159], [9.904, 9.843, 5.154], [2.728, 4.519, 6.367], [0.961, 2.705, 12.043], [0.227, 0.651, 5.694], [0.451, 7.987, 6.535], [4.494, 1.259, 5.231], [7.032, 3.644, 11.693], [9.21, 10.03, 9.544], [8.396, 4.559, 9.676], [2.776, 8.318, 9.152], [1.352, 1.594, 9.58], [6.196, 8.109, 11.598], [8.563, 2.838, 5.772], [2.87, 1.162, 11.679], [8.208, 5.837, 5.742], [6.79, 1.907, 9.936], [2.876, 1.287, 7.319], [5.527, 1.306, 12.086], [8.455, 3.114, 7.385], [5.592, 3.574, 5.638], [1.896, 7.613, 10.363], [9.53, 8.482, 5.981], [0.432, 0.506, 7.31], [6.58, 5.996, 5.695], [1.726, 0.815, 5.032], [2.888, 5.286, 9.896], [4.114, 5.325, 6.628], [0.811, 6.047, 8.321], [7.326, 1.817, 5.356], [7.69, 7.742, 11.154], [4.145, 9.543, 11.927], [4.312, 0.557, 11.334], [4.641, 8.156, 11.279], [1.43, 6.865, 7.069], [6.995, 1.981, 11.673], [1.761, 5.754, 5.918], [8.159, 4.686, 11.27], [1.484, 5.44, 12.052], [8.563, 4.352, 5.086], [3.841, 6.86, 11.897], [5.712, 1.647, 7.47], [4.31, 8.216, 9.681], [5.797, 2.002, 5.899], [8.711, 8.856, 11.858], [2.737, 7.598, 7.7], [9.898, 2.016, 5.39], [8.183, 3.081, 22.154], [9.657, 10.08, 23.539], [4.025, 6.37, 18.099], [9.658, 3.08, 23.539], [1.819, 8.33, 22.436], [9.327, 10.106, 18.234], [0.452, 4.828, 23.906], [2.932, 6.58, 22.151], [8.102, 8.233, 16.48], [5.653, 6.582, 21.957], [8.511, 1.331, 23.967], [3.26, 4.83, 23.965], [8.181, 6.583, 22.155], [0.044, 8.598, 15.951], [5.4, 3.061, 19.858], [2.747, 8.356, 18.563], [0.452, 8.33, 23.909], [6.784, 8.304, 20.271], [5.652, 10.08, 21.958], [5.404, 10.052, 19.8], [4.175, 4.884, 20.091], [0.078, 6.62, 19.904], [0.406, 3.079, 21.951], [5.701, 1.329, 23.914], [2.935, 3.08, 22.15], [8.512, 8.332, 23.968], [4.406, 3.079, 23.541], [3.981, 3.265, 18.315], [7.07, 1.331, 22.443], [3.259, 1.331, 23.964], [8.46, 1.378, 16.451], [1.544, 8.454, 20.26], [7.071, 4.831, 22.441], [7.17, 9.546, 14.422], [5.401, 6.575, 19.77], [0.173, 10.131, 19.851], [0.403, 10.079, 21.952], [6.758, 4.795, 20.102], [0.404, 6.58, 21.952], [8.513, 4.832, 23.966], [8.114, 8.418, 18.614], [7.068, 8.331, 22.444], [1.822, 4.828, 22.436], [1.531, 1.289, 20.29], [4.959, 2.776, 16.522], [2.807, 1.326, 18.539], [1.522, 4.773, 20.324], [4.403, 10.079, 23.542], [9.516, 8.394, 20.113], [6.413, 2.78, 18.056], [9.523, 4.866, 20.122], [8.12, 4.915, 18.519], [1.82, 1.33, 22.435], [9.657, 6.58, 23.538], [7.662, 5.028, 16.506], [5.701, 4.829, 23.911], [4.261, 1.325, 19.963], [4.404, 6.578, 23.541], [5.656, 3.079, 21.957], [8.044, 1.314, 18.488], [2.638, 6.554, 14.476], [9.227, 6.607, 18.357], [3.259, 8.33, 23.963], [4.259, 8.247, 19.955], [0.452, 1.331, 23.906], [6.774, 1.396, 20.262], [2.383, 9.702, 14.485], [9.48, 1.323, 20.032], [0.052, 3.077, 19.876], [2.931, 10.08, 22.152], [8.18, 10.081, 22.155], [5.7, 8.33, 23.916], [6.694, 6.766, 18.178], [1.594, 6.541, 18.602], [5.276, 7.27, 15.716], [2.668, 4.823, 18.73], [7.067, 6.705, 15.964], [4.026, 10.003, 18.196], [6.78, 10.08, 18.35], [1.498, 10.18, 18.22], [9.531, 4.393, 12.077], [1.55, 8.15, 14.798], [7.958, 6.945, 14.338], [1.513, 3.091, 18.454], [4.81, 4.584, 15.67], [3.351, 1.548, 16.557], [0.064, 7.969, 13.58], [9.035, 8.611, 14.576], [2.41, 4.926, 16.788], [2.722, 7.989, 16.523], [4.316, 9.956, 15.762], [5.832, 1.222, 15.629], [7.584, 0.858, 14.812], [0.088, 0.345, 16.37], [3.657, 6.105, 15.996], [9.444, 10.496, 14.464], [9.075, 3.147, 18.379]]}, "structure_after_r2SCAN": {"cell_angstrom": [10.5, 10.5, 29.0], "elements": "O O O Si O Si Si Si Si O O O Si O O Si O O Si O Si O O Si O Si O Si O Si O O O O O Si O O Si O Si O O O O O O Si O O O O O O O Si O Si Si Si Si O Si O O O O O Si O O O O Hf O Hf Hf O O O O O O O O O Hf Hf O O O Hf O Hf O O O O Hf O Hf O O O Hf O Hf Hf O O O O Hf Hf Hf O Hf Hf O Hf O O O Hf Hf Hf O O O Hf O Hf O O O O O O O O Hf O O O O O O Ta Ta O O O O Ta O O O O O Ta O O Ca O Ta Ca Ta O O", "tags": "1010011110010111110000110000100011111101010100100001000111101011010101002212212212222111212111222221221121112122122111121111221212211121211112221111111111111111111111111", "positions_angstrom": [[0.582, 4.119, 9.968], [8.64, 5.703, 7.313], [2.172, 9.785, 8.95], [5.654, 4.928, 6.503], [6.681, 10.021, 8.612], [5.972, 0.964, 8.917], [0.558, 4.18, 11.581], [2.545, 6.296, 11.118], [1.624, 4.812, 8.981], [6.353, 4.644, 7.949], [8.553, 8.902, 7.194], [7.427, 2.104, 13.488], [1.719, 0.686, 8.294], [8.324, 0.991, 11.6], [7.918, 6.243, 11.62], [9.278, 10.303, 11.143], [4.584, 0.614, 9.729], [0.312, 0.166, 11.549], [2.967, 1.622, 5.724], [2.766, 3.223, 5.414], [8.082, 9.222, 8.692], [2.188, 3.916, 7.782], [7.867, 7.85, 9.537], [1.366, 1.37, 11.203], [8.873, 7.211, 5.166], [7.969, 4.474, 8.159], [9.904, 9.843, 5.154], [2.728, 4.519, 6.367], [0.983, 2.702, 12.055], [0.227, 0.651, 5.694], [0.451, 7.987, 6.535], [4.494, 1.259, 5.231], [7.062, 3.656, 11.682], [9.197, 10.054, 9.539], [8.418, 4.563, 9.673], [2.775, 8.321, 9.146], [1.367, 1.595, 9.588], [6.216, 8.099, 11.577], [8.563, 2.838, 5.772], [2.875, 1.141, 11.697], [8.208, 5.837, 5.742], [6.793, 1.91, 9.919], [2.876, 1.287, 7.319], [5.533, 1.336, 12.082], [8.455, 3.114, 7.385], [5.592, 3.574, 5.638], [1.909, 7.615, 10.368], [9.53, 8.482, 5.981], [0.432, 0.506, 7.31], [6.58, 5.996, 5.695], [1.726, 0.815, 5.032], [2.904, 5.296, 9.881], [4.114, 5.325, 6.628], [0.811, 6.047, 8.321], [7.326, 1.817, 5.356], [7.712, 7.745, 11.141], [4.193, 9.551, 11.944], [4.326, 0.564, 11.334], [4.659, 8.163, 11.268], [1.43, 6.865, 7.069], [6.999, 1.998, 11.631], [1.761, 5.754, 5.918], [8.196, 4.699, 11.263], [1.525, 5.429, 12.054], [8.563, 4.352, 5.086], [3.864, 6.866, 11.887], [5.712, 1.647, 7.47], [4.312, 8.239, 9.679], [5.797, 2.002, 5.899], [8.705, 8.883, 11.847], [2.737, 7.598, 7.7], [9.898, 2.016, 5.39], [8.094, 3.192, 22.166], [9.568, 10.192, 23.55], [3.962, 6.465, 18.124], [9.57, 3.192, 23.55], [1.731, 8.441, 22.447], [9.267, 10.197, 18.236], [0.364, 4.94, 23.918], [2.844, 6.691, 22.162], [8.012, 8.298, 16.491], [5.565, 6.693, 21.968], [8.423, 1.443, 23.979], [3.172, 4.942, 23.976], [8.092, 6.695, 22.166], [-0.044, 8.638, 15.991], [5.342, 3.155, 19.862], [2.682, 8.452, 18.58], [0.363, 8.442, 23.921], [6.708, 8.409, 20.284], [5.564, 10.192, 21.969], [5.337, 10.15, 19.81], [4.097, 4.985, 20.123], [0.004, 6.729, 19.913], [0.317, 3.191, 21.962], [5.612, 1.441, 23.925], [2.846, 3.192, 22.162], [8.423, 8.444, 23.979], [4.318, 3.19, 23.552], [3.926, 3.372, 18.33], [6.981, 1.443, 22.454], [3.171, 1.442, 23.976], [8.4, 1.45, 16.457], [1.468, 8.562, 20.268], [6.983, 4.943, 22.452], [7.101, 9.607, 14.407], [5.328, 6.674, 19.778], [0.099, 10.233, 19.852], [0.315, 10.19, 21.963], [6.683, 4.893, 20.113], [0.315, 6.692, 21.964], [8.424, 4.944, 23.978], [8.045, 8.523, 18.622], [6.979, 8.443, 22.456], [1.733, 4.94, 22.447], [1.456, 1.394, 20.305], [4.893, 2.872, 16.524], [2.743, 1.43, 18.564], [1.444, 4.876, 20.339], [4.315, 10.191, 23.553], [9.436, 8.502, 20.13], [6.344, 2.851, 18.053], [9.45, 4.974, 20.144], [8.062, 5.024, 18.542], [1.732, 1.442, 22.446], [9.568, 6.692, 23.55], [7.583, 5.099, 16.551], [5.612, 4.941, 23.923], [4.192, 1.428, 19.981], [4.316, 6.69, 23.553], [5.567, 3.191, 21.968], [7.987, 1.417, 18.479], [2.574, 6.648, 14.485], [9.169, 6.714, 18.367], [3.17, 8.442, 23.974], [4.184, 8.341, 19.974], [0.363, 1.443, 23.918], [6.707, 1.51, 20.275], [2.208, 9.835, 14.572], [9.41, 1.423, 20.036], [-0.019, 3.181, 19.884], [2.843, 10.192, 22.163], [8.092, 10.193, 22.166], [5.611, 8.442, 23.928], [6.634, 6.863, 18.2], [1.531, 6.64, 18.629], [5.191, 7.369, 15.761], [2.608, 4.922, 18.752], [6.972, 6.762, 15.984], [3.959, 10.1, 18.224], [6.716, 10.184, 18.372], [1.435, 10.287, 18.226], [9.56, 4.401, 12.083], [1.457, 8.228, 14.826], [7.862, 7.003, 14.364], [1.454, 3.193, 18.476], [4.76, 4.686, 15.687], [3.29, 1.646, 16.588], [-0.018, 8.011, 13.622], [8.944, 8.66, 14.607], [2.349, 5.021, 16.814], [2.647, 8.066, 16.544], [4.192, 10.085, 15.77], [5.755, 1.31, 15.627], [7.51, 0.912, 14.818], [0.063, 0.431, 16.336], [3.584, 6.197, 16.004], [9.369, 10.536, 14.491], [9.019, 3.255, 18.39]]}, "run_times": ["melt and quench of 2 cells with the learned potential PET-MAD, 64 runs (169 atoms): 2,121 to 4,996 s each on 4 vCPUs (AMD EPYC, Intel Xeon).", "r²SCAN relaxation, 128 runs (169 atoms): 104 to 1,045 s each on 16 vCPUs (AMD EPYC, Intel Xeon).", "HSE06 single point, 4 runs (169 atoms): 406 to 755 s each on 16 vCPUs (AMD EPYC)."]}